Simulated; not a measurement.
{"formula": "Pt3Cu4Zn", "space_group": "Immm", "property": "electric field gradients and quadrupole couplings", "method": {"name": "r²SCAN", "program": "dft", "known_error": "These runs use's own PAW data, which differ from the ground state's."}, "notes": ["The gradients are for atoms at rest. Vzz is the tensor's principal value of largest size. A coupling is the size of eQVzz/h, for the isotope's tabulated quadrupole moment Q (Stone, IAEA, INDC(NDS)-0833, 2021). A site's number counts its element's sites in the structure's order.", "Spin–orbit coupling is left out, which can move the gradients at and beside Pt. In our tests it moved some heavy elements' by next to nothing, and Bi's in Bi₂Se₃ by over half."], "caution": "Some of these results are doubtful; see the notes after them.", "structure": {"cell": {"a": 3.673, "b": 3.872, "c": 14.854}, "sites": [["Pt", "2a", 0, 0, 0], ["Pt", "4j", 0.5, 0, 0.3689], ["Cu", "4i", 0, 0, 0.249], ["Cu", "4j", 0.5, 0, 0.1322], ["Zn", "2c", 0.5, 0.5, 0]], "relaxed_in": "r²SCAN", "starting_structure": "a calculated one from the Alexandria database"}, "values": {"sites": {"Pt1": {"Vzz_1e21_V_per_m2": 15.7, "asymmetry": 0.67, "Vzz_axis": "along a"}, "Pt2": {"Vzz_1e21_V_per_m2": -8.43, "asymmetry": 0.73, "Vzz_axis": "along b"}, "Cu1": {"Vzz_1e21_V_per_m2": 0.59, "asymmetry": 0.67, "isotope": "63Cu", "quadrupole_coupling_size_MHz": 3.16, "highest_NQR_line_MHz": 1.7}, "Cu2": {"Vzz_1e21_V_per_m2": 2.63, "asymmetry": 0.77, "isotope": "63Cu", "quadrupole_coupling_size_MHz": 14.0, "highest_NQR_line_MHz": 7.66}, "Zn": {"Vzz_1e21_V_per_m2": -2.16, "asymmetry": 0.12, "isotope": "67Zn", "quadrupole_coupling_size_MHz": 6.36, "highest_NQR_line_MHz": 1.9}}}, "ground_state": {"method": "r²SCAN", "program": "dft", "energy_above_hull_meV_per_atom": 25, "magnetic_order": "none"}, "notes_on_the_results": {"notes": ["By Löwdin's projections in the DFT code, Pt1's d orbitals hold 9.24 electrons, and dxy + dx²−y² − (dxz + dyz)/2 − dz² is −0.08, with z along the axis of Vzz; Pt2's d orbitals hold 9.27 electrons, and dxy + dx²−y² − (dxz + dyz)/2 − dz² is +0.03, with z along the axis of Vzz. These counts move charge from anions to cations, so they compare only between sites with like neighbours, and to about 0.03 electron. A positive imbalance makes Vzz more positive, but uneven p orbitals, which aren't counted, often outweigh it.", "The gradient at Pt1 and Pt2 is what is left of large parts that cancel.", "At Cu1, Cu2 and Zn, a coarser mesh of k-points may change the gradient by up to a quarter, or by 0.04 × 10²¹ V/m² where it is small.", "We haven't compared a gradient at Pt1 and Pt2 with measurement, so the known error doesn't cover it."]}, "run_times": {"this_property": ["r²SCAN single point with electric field gradients (8 atoms, 4,096 k-points): 2.8 min on 4 vCPUs (Intel Xeon).", "r²SCAN single point with electric field gradients on a coarser k-mesh as a check (8 atoms, 1,728 k-points): 62 s on 4 vCPUs (Intel Xeon).", "r²SCAN single point (8 atoms, 972 k-points): 53 s on 4 vCPUs (AMD EPYC).", "Together these used 19 vCPU-minutes."]}}